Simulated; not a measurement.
{"series": "A molecule breaks one of a surface atom's bonds (the etchant: HCl; the proton's relay: none; the surface: Ge(100)-(2×1), with one Cl on each dimer atom; the site: 1; the atom's end groups: Cl; the atom's bonds to the solid: 3; the kind of bond: one to the solid)", "what_changes": "the bond", "about": "These values are gathered from the members' own records, and the series may have further members that aren't given here. A pair of members is compared in the methods that have both. The methods disagree on it if two put it in opposite orders, each by more than any stated margin, and it's otherwise too close to tell if one is within that margin. Signs are counted likewise. A percentage is null where the mean size is within the margin. Agreement between methods doesn't show that they're right.", "quantities": [{"quantity": "the barrier from the lowest earlier minimum on the surface to the saddle, in eV", "methods_and_checks": [{"for": ["to *Ge (a back bond)"], "about": "Plane-wave PAW DFT on slabs in the DFT code, with no zero-point terms. A learned potential proposed the structures, r²SCAN+rVV10 converged them, and any other method is a single point on those. Where 17 saddles from the same search were set against experiments, mostly for small molecules on silicon and metals, r²SCAN+rVV10's energy from the gas was off by 0.38 eV on average (70% of their mean size), and too low in 16. Against seven measured activation energies of eliminations from silanes, halodisilanes and germanes in the gas, r²SCAN+rVV10 with zero-point terms was off by 0.18 eV on average (8%), and missed our mark on the changes between like reactions (0.28 eV off, or about 100% of their mean size). On those molecules ωB97M-V (7%) and CCSD(T) (5%) met our marks. The highest step of one atom's removal didn't predict the measured activation energies of eight whole etches of Si and SiO₂, and missed our mark. Three of those, all by halogens or their atoms, had a stage for which no path to a stable product was found, and the other five were off by 0.8 eV on average (about 80%). RPBE has no dispersion term, so can put a state that dispersion binds, as it does a large adsorbed molecule, far too high. The methods' agreement is therefore also counted without it."}, {"for": ["to *GeCl (a dimer bond)"], "about": "Plane-wave PAW DFT on slabs in the DFT code, with no zero-point terms. A learned potential proposed the structures, r²SCAN+rVV10 converged them, and any other method is a single point on those. Where 17 saddles from the same search were set against experiments, mostly for small molecules on silicon and metals, r²SCAN+rVV10's energy from the gas was off by 0.38 eV on average (70% of their mean size), and too low in 16. Against seven measured activation energies of eliminations from silanes, halodisilanes and germanes in the gas, r²SCAN+rVV10 with zero-point terms was off by 0.18 eV on average (8%), and missed our mark on the changes between like reactions (0.28 eV off, or about 100% of their mean size). On those molecules ωB97M-V (7%) and CCSD(T) (5%) met our marks. The highest step of one atom's removal didn't predict the measured activation energies of eight whole etches of Si and SiO₂, and missed our mark. Three of those, all by halogens or their atoms, had a stage for which no path to a stable product was found, and the other five were off by 0.8 eV on average (about 80%). RPBE has no dispersion term, so can put a state that dispersion binds, as it does a large adsorbed molecule, far too high. The methods' agreement is therefore also counted without it. A value “on a cluster” is a hybrid's on the slab, corrected to the named method on a cluster that is cut from it, and so isn't independent of that hybrid's."}], "members": [{"member": "to *Ge (a back bond)", "r²SCAN+rVV10": 1.57, "HSE06-D3(BJ)": 1.66, "rev-vdW-DF2": 1.46, "RPBE": 2.09, "ωB97M-V": 1.79}, {"member": "to *GeCl (a dimer bond)", "r²SCAN+rVV10": 1.5, "HSE06-D3(BJ)": 1.61, "rev-vdW-DF2": 1.37, "RPBE": 1.98, "ωB97M-V on a cluster": 1.76}], "agreement": {"margin": 0.03, "all methods but RPBE and ωB97M-V on a cluster": {"on_each_member's_sign": {"agree": 2, "disagree": 0}, "on_each_pair's_order": {"agree": 1, "disagree": 0}}, "all methods": {"on_each_member's_sign": {"agree": 2, "disagree": 0}, "on_each_pair's_order": {"agree": 1, "disagree": 0}}, "HSE06-D3(BJ) against r²SCAN+rVV10": {"on_each_member's_sign": {"agree": 2, "disagree": 0}, "on_each_pair's_order": {"agree": 1, "disagree": 0}, "mean_difference": 0.1, "mean_absolute_difference_as_percent_of_the_mean_size": 6.5, "mean_absolute_difference_in_changes_between_members_as_percent_of_their_mean_size": 28.6}, "rev-vdW-DF2 against r²SCAN+rVV10": {"on_each_member's_sign": {"agree": 2, "disagree": 0}, "on_each_pair's_order": {"agree": 1, "disagree": 0}, "mean_difference": -0.12, "mean_absolute_difference_as_percent_of_the_mean_size": 7.8, "mean_absolute_difference_in_changes_between_members_as_percent_of_their_mean_size": 28.6}, "RPBE against r²SCAN+rVV10": {"on_each_member's_sign": {"agree": 2, "disagree": 0}, "on_each_pair's_order": {"agree": 1, "disagree": 0}, "mean_difference": 0.5, "mean_absolute_difference_as_percent_of_the_mean_size": 32.6, "mean_absolute_difference_in_changes_between_members_as_percent_of_their_mean_size": 57.1}}}, {"quantity": "the largest rise on the whole way from the reactants to the products, any desorption included, in eV", "methods_and_checks": [{"for": ["to *Ge (a back bond)"], "about": "Plane-wave PAW DFT on slabs in the DFT code, with no zero-point terms. A learned potential proposed the structures, r²SCAN+rVV10 converged them, and any other method is a single point on those. Where 17 saddles from the same search were set against experiments, mostly for small molecules on silicon and metals, r²SCAN+rVV10's energy from the gas was off by 0.38 eV on average (70% of their mean size), and too low in 16. Against seven measured activation energies of eliminations from silanes, halodisilanes and germanes in the gas, r²SCAN+rVV10 with zero-point terms was off by 0.18 eV on average (8%), and missed our mark on the changes between like reactions (0.28 eV off, or about 100% of their mean size). On those molecules ωB97M-V (7%) and CCSD(T) (5%) met our marks. The highest step of one atom's removal didn't predict the measured activation energies of eight whole etches of Si and SiO₂, and missed our mark. Three of those, all by halogens or their atoms, had a stage for which no path to a stable product was found, and the other five were off by 0.8 eV on average (about 80%). RPBE has no dispersion term, so can put a state that dispersion binds, as it does a large adsorbed molecule, far too high. The methods' agreement is therefore also counted without it."}, {"for": ["to *GeCl (a dimer bond)"], "about": "Plane-wave PAW DFT on slabs in the DFT code, with no zero-point terms. A learned potential proposed the structures, r²SCAN+rVV10 converged them, and any other method is a single point on those. Where 17 saddles from the same search were set against experiments, mostly for small molecules on silicon and metals, r²SCAN+rVV10's energy from the gas was off by 0.38 eV on average (70% of their mean size), and too low in 16. Against seven measured activation energies of eliminations from silanes, halodisilanes and germanes in the gas, r²SCAN+rVV10 with zero-point terms was off by 0.18 eV on average (8%), and missed our mark on the changes between like reactions (0.28 eV off, or about 100% of their mean size). On those molecules ωB97M-V (7%) and CCSD(T) (5%) met our marks. The highest step of one atom's removal didn't predict the measured activation energies of eight whole etches of Si and SiO₂, and missed our mark. Three of those, all by halogens or their atoms, had a stage for which no path to a stable product was found, and the other five were off by 0.8 eV on average (about 80%). RPBE has no dispersion term, so can put a state that dispersion binds, as it does a large adsorbed molecule, far too high. The methods' agreement is therefore also counted without it. A value “on a cluster” is a hybrid's on the slab, corrected to the named method on a cluster that is cut from it, and so isn't independent of that hybrid's."}], "members": [{"member": "to *Ge (a back bond)", "r²SCAN+rVV10": 1.57, "HSE06-D3(BJ)": 1.66, "rev-vdW-DF2": 1.46, "RPBE": 2.15, "ωB97M-V": 1.79}, {"member": "to *GeCl (a dimer bond)", "r²SCAN+rVV10": 1.5, "HSE06-D3(BJ)": 1.61, "rev-vdW-DF2": 1.37, "RPBE": 2.03, "ωB97M-V on a cluster": 1.76}], "agreement": {"margin": 0.03, "all methods but RPBE and ωB97M-V on a cluster": {"on_each_member's_sign": {"agree": 2, "disagree": 0}, "on_each_pair's_order": {"agree": 1, "disagree": 0}}, "all methods": {"on_each_member's_sign": {"agree": 2, "disagree": 0}, "on_each_pair's_order": {"agree": 1, "disagree": 0}}, "HSE06-D3(BJ) against r²SCAN+rVV10": {"on_each_member's_sign": {"agree": 2, "disagree": 0}, "on_each_pair's_order": {"agree": 1, "disagree": 0}, "mean_difference": 0.1, "mean_absolute_difference_as_percent_of_the_mean_size": 6.5, "mean_absolute_difference_in_changes_between_members_as_percent_of_their_mean_size": 28.6}, "rev-vdW-DF2 against r²SCAN+rVV10": {"on_each_member's_sign": {"agree": 2, "disagree": 0}, "on_each_pair's_order": {"agree": 1, "disagree": 0}, "mean_difference": -0.12, "mean_absolute_difference_as_percent_of_the_mean_size": 7.8, "mean_absolute_difference_in_changes_between_members_as_percent_of_their_mean_size": 28.6}, "RPBE against r²SCAN+rVV10": {"on_each_member's_sign": {"agree": 2, "disagree": 0}, "on_each_pair's_order": {"agree": 1, "disagree": 0}, "mean_difference": 0.555, "mean_absolute_difference_as_percent_of_the_mean_size": 36.2, "mean_absolute_difference_in_changes_between_members_as_percent_of_their_mean_size": 71.4}}}, {"quantity": "the saddle's energy from the gas, in eV", "methods_and_checks": [{"for": ["to *Ge (a back bond)"], "about": "Plane-wave PAW DFT on slabs in the DFT code, with no zero-point terms. A learned potential proposed the structures, r²SCAN+rVV10 converged them, and any other method is a single point on those. Where 17 saddles from the same search were set against experiments, mostly for small molecules on silicon and metals, r²SCAN+rVV10's energy from the gas was off by 0.38 eV on average (70% of their mean size), and too low in 16. Against seven measured activation energies of eliminations from silanes, halodisilanes and germanes in the gas, r²SCAN+rVV10 with zero-point terms was off by 0.18 eV on average (8%), and missed our mark on the changes between like reactions (0.28 eV off, or about 100% of their mean size). On those molecules ωB97M-V (7%) and CCSD(T) (5%) met our marks. The highest step of one atom's removal didn't predict the measured activation energies of eight whole etches of Si and SiO₂, and missed our mark. Three of those, all by halogens or their atoms, had a stage for which no path to a stable product was found, and the other five were off by 0.8 eV on average (about 80%). RPBE has no dispersion term, so can put a state that dispersion binds, as it does a large adsorbed molecule, far too high. The methods' agreement is therefore also counted without it."}, {"for": ["to *GeCl (a dimer bond)"], "about": "Plane-wave PAW DFT on slabs in the DFT code, with no zero-point terms. A learned potential proposed the structures, r²SCAN+rVV10 converged them, and any other method is a single point on those. Where 17 saddles from the same search were set against experiments, mostly for small molecules on silicon and metals, r²SCAN+rVV10's energy from the gas was off by 0.38 eV on average (70% of their mean size), and too low in 16. Against seven measured activation energies of eliminations from silanes, halodisilanes and germanes in the gas, r²SCAN+rVV10 with zero-point terms was off by 0.18 eV on average (8%), and missed our mark on the changes between like reactions (0.28 eV off, or about 100% of their mean size). On those molecules ωB97M-V (7%) and CCSD(T) (5%) met our marks. The highest step of one atom's removal didn't predict the measured activation energies of eight whole etches of Si and SiO₂, and missed our mark. Three of those, all by halogens or their atoms, had a stage for which no path to a stable product was found, and the other five were off by 0.8 eV on average (about 80%). RPBE has no dispersion term, so can put a state that dispersion binds, as it does a large adsorbed molecule, far too high. The methods' agreement is therefore also counted without it. A value “on a cluster” is a hybrid's on the slab, corrected to the named method on a cluster that is cut from it, and so isn't independent of that hybrid's."}], "members": [{"member": "to *Ge (a back bond)", "r²SCAN+rVV10": 1.41, "HSE06-D3(BJ)": 1.5, "rev-vdW-DF2": 1.32, "RPBE": 2.15, "ωB97M-V": 1.64}, {"member": "to *GeCl (a dimer bond)", "r²SCAN+rVV10": 1.35, "HSE06-D3(BJ)": 1.44, "rev-vdW-DF2": 1.23, "RPBE": 2.03, "ωB97M-V on a cluster": 1.61}], "agreement": {"margin": 0.03, "all methods but RPBE and ωB97M-V on a cluster": {"on_each_member's_sign": {"agree": 2, "disagree": 0}, "on_each_pair's_order": {"agree": 1, "disagree": 0}}, "all methods": {"on_each_member's_sign": {"agree": 2, "disagree": 0}, "on_each_pair's_order": {"agree": 1, "disagree": 0}}, "HSE06-D3(BJ) against r²SCAN+rVV10": {"on_each_member's_sign": {"agree": 2, "disagree": 0}, "on_each_pair's_order": {"agree": 1, "disagree": 0}, "mean_difference": 0.09, "mean_absolute_difference_as_percent_of_the_mean_size": 6.5, "mean_absolute_difference_in_changes_between_members_as_percent_of_their_mean_size": 0.0}, "rev-vdW-DF2 against r²SCAN+rVV10": {"on_each_member's_sign": {"agree": 2, "disagree": 0}, "on_each_pair's_order": {"agree": 1, "disagree": 0}, "mean_difference": -0.105, "mean_absolute_difference_as_percent_of_the_mean_size": 7.6, "mean_absolute_difference_in_changes_between_members_as_percent_of_their_mean_size": 50.0}, "RPBE against r²SCAN+rVV10": {"on_each_member's_sign": {"agree": 2, "disagree": 0}, "on_each_pair's_order": {"agree": 1, "disagree": 0}, "mean_difference": 0.71, "mean_absolute_difference_as_percent_of_the_mean_size": 51.4, "mean_absolute_difference_in_changes_between_members_as_percent_of_their_mean_size": 100.0}}}, {"quantity": "the adsorption energy, in eV", "methods_and_checks": [{"for": ["to *Ge (a back bond)"], "about": "Plane-wave PAW DFT on slabs in the DFT code, with no zero-point terms. A learned potential proposed the structures, r²SCAN+rVV10 converged them, and any other method is a single point on those. Where 17 saddles from the same search were set against experiments, mostly for small molecules on silicon and metals, r²SCAN+rVV10's energy from the gas was off by 0.38 eV on average (70% of their mean size), and too low in 16. Against seven measured activation energies of eliminations from silanes, halodisilanes and germanes in the gas, r²SCAN+rVV10 with zero-point terms was off by 0.18 eV on average (8%), and missed our mark on the changes between like reactions (0.28 eV off, or about 100% of their mean size). On those molecules ωB97M-V (7%) and CCSD(T) (5%) met our marks. The highest step of one atom's removal didn't predict the measured activation energies of eight whole etches of Si and SiO₂, and missed our mark. Three of those, all by halogens or their atoms, had a stage for which no path to a stable product was found, and the other five were off by 0.8 eV on average (about 80%). RPBE has no dispersion term, so can put a state that dispersion binds, as it does a large adsorbed molecule, far too high. The methods' agreement is therefore also counted without it."}, {"for": ["to *GeCl (a dimer bond)"], "about": "Plane-wave PAW DFT on slabs in the DFT code, with no zero-point terms. A learned potential proposed the structures, r²SCAN+rVV10 converged them, and any other method is a single point on those. Where 17 saddles from the same search were set against experiments, mostly for small molecules on silicon and metals, r²SCAN+rVV10's energy from the gas was off by 0.38 eV on average (70% of their mean size), and too low in 16. Against seven measured activation energies of eliminations from silanes, halodisilanes and germanes in the gas, r²SCAN+rVV10 with zero-point terms was off by 0.18 eV on average (8%), and missed our mark on the changes between like reactions (0.28 eV off, or about 100% of their mean size). On those molecules ωB97M-V (7%) and CCSD(T) (5%) met our marks. The highest step of one atom's removal didn't predict the measured activation energies of eight whole etches of Si and SiO₂, and missed our mark. Three of those, all by halogens or their atoms, had a stage for which no path to a stable product was found, and the other five were off by 0.8 eV on average (about 80%). RPBE has no dispersion term, so can put a state that dispersion binds, as it does a large adsorbed molecule, far too high. The methods' agreement is therefore also counted without it. A value “on a cluster” is a hybrid's on the slab, corrected to the named method on a cluster that is cut from it, and so isn't independent of that hybrid's."}], "members": [{"member": "to *Ge (a back bond)", "r²SCAN+rVV10": -0.16, "HSE06-D3(BJ)": -0.17, "rev-vdW-DF2": -0.14, "RPBE": 0.07, "ωB97M-V": -0.15}, {"member": "to *GeCl (a dimer bond)", "r²SCAN+rVV10": -0.15, "HSE06-D3(BJ)": -0.17, "rev-vdW-DF2": -0.13, "RPBE": 0.05, "ωB97M-V on a cluster": -0.15}], "agreement": {"margin": 0.03, "all methods but RPBE and ωB97M-V on a cluster": {"on_each_member's_sign": {"agree": 2, "disagree": 0}, "on_each_pair's_order": {"agree": 0, "disagree": 0, "too_close_to_tell": 1}}, "all methods": {"on_each_member's_sign": {"agree": 0, "disagree": 2}, "on_each_pair's_order": {"agree": 0, "disagree": 0, "too_close_to_tell": 1}}, "HSE06-D3(BJ) against r²SCAN+rVV10": {"on_each_member's_sign": {"agree": 2, "disagree": 0}, "on_each_pair's_order": {"agree": 0, "disagree": 0, "too_close_to_tell": 1}, "mean_difference": -0.015, "mean_absolute_difference_as_percent_of_the_mean_size": 9.7, "mean_absolute_difference_in_changes_between_members_as_percent_of_their_mean_size": null}, "rev-vdW-DF2 against r²SCAN+rVV10": {"on_each_member's_sign": {"agree": 2, "disagree": 0}, "on_each_pair's_order": {"agree": 0, "disagree": 0, "too_close_to_tell": 1}, "mean_difference": 0.02, "mean_absolute_difference_as_percent_of_the_mean_size": 12.9, "mean_absolute_difference_in_changes_between_members_as_percent_of_their_mean_size": null}, "RPBE against r²SCAN+rVV10": {"on_each_member's_sign": {"agree": 0, "disagree": 2}, "on_each_pair's_order": {"agree": 0, "disagree": 0, "too_close_to_tell": 1}, "mean_difference": 0.215, "mean_absolute_difference_as_percent_of_the_mean_size": 138.7, "mean_absolute_difference_in_changes_between_members_as_percent_of_their_mean_size": null}}}, {"quantity": "the reaction energy, in eV", "methods_and_checks": [{"for": ["to *Ge (a back bond)"], "about": "Plane-wave PAW DFT on slabs in the DFT code, with no zero-point terms. A learned potential proposed the structures, r²SCAN+rVV10 converged them, and any other method is a single point on those. Where 17 saddles from the same search were set against experiments, mostly for small molecules on silicon and metals, r²SCAN+rVV10's energy from the gas was off by 0.38 eV on average (70% of their mean size), and too low in 16. Against seven measured activation energies of eliminations from silanes, halodisilanes and germanes in the gas, r²SCAN+rVV10 with zero-point terms was off by 0.18 eV on average (8%), and missed our mark on the changes between like reactions (0.28 eV off, or about 100% of their mean size). On those molecules ωB97M-V (7%) and CCSD(T) (5%) met our marks. The highest step of one atom's removal didn't predict the measured activation energies of eight whole etches of Si and SiO₂, and missed our mark. Three of those, all by halogens or their atoms, had a stage for which no path to a stable product was found, and the other five were off by 0.8 eV on average (about 80%). RPBE has no dispersion term, so can put a state that dispersion binds, as it does a large adsorbed molecule, far too high. The methods' agreement is therefore also counted without it."}, {"for": ["to *GeCl (a dimer bond)"], "about": "Plane-wave PAW DFT on slabs in the DFT code, with no zero-point terms. A learned potential proposed the structures, r²SCAN+rVV10 converged them, and any other method is a single point on those. Where 17 saddles from the same search were set against experiments, mostly for small molecules on silicon and metals, r²SCAN+rVV10's energy from the gas was off by 0.38 eV on average (70% of their mean size), and too low in 16. Against seven measured activation energies of eliminations from silanes, halodisilanes and germanes in the gas, r²SCAN+rVV10 with zero-point terms was off by 0.18 eV on average (8%), and missed our mark on the changes between like reactions (0.28 eV off, or about 100% of their mean size). On those molecules ωB97M-V (7%) and CCSD(T) (5%) met our marks. The highest step of one atom's removal didn't predict the measured activation energies of eight whole etches of Si and SiO₂, and missed our mark. Three of those, all by halogens or their atoms, had a stage for which no path to a stable product was found, and the other five were off by 0.8 eV on average (about 80%). RPBE has no dispersion term, so can put a state that dispersion binds, as it does a large adsorbed molecule, far too high. The methods' agreement is therefore also counted without it. A value “on a cluster” is a hybrid's on the slab, corrected to the named method on a cluster that is cut from it, and so isn't independent of that hybrid's."}], "members": [{"member": "to *Ge (a back bond)", "r²SCAN+rVV10": 0.32, "HSE06-D3(BJ)": 0.42, "rev-vdW-DF2": 0.36, "RPBE": 1.07, "ωB97M-V": 0.31}, {"member": "to *GeCl (a dimer bond)", "note": "It's to the lowest product found. The path's own is +0.10 eV in r²SCAN+rVV10. ", "r²SCAN+rVV10": -0.19, "HSE06-D3(BJ)": -0.16, "rev-vdW-DF2": -0.05, "RPBE": 0.8, "ωB97M-V on a cluster": -0.26}], "agreement": {"margin": 0.03, "all methods but RPBE and ωB97M-V on a cluster": {"on_each_member's_sign": {"agree": 2, "disagree": 0}, "on_each_pair's_order": {"agree": 1, "disagree": 0}}, "all methods": {"on_each_member's_sign": {"agree": 1, "disagree": 1}, "on_each_pair's_order": {"agree": 1, "disagree": 0}}, "HSE06-D3(BJ) against r²SCAN+rVV10": {"on_each_member's_sign": {"agree": 2, "disagree": 0}, "on_each_pair's_order": {"agree": 1, "disagree": 0}, "mean_difference": 0.065, "mean_absolute_difference_as_percent_of_the_mean_size": 25.5, "mean_absolute_difference_in_changes_between_members_as_percent_of_their_mean_size": 13.7}, "rev-vdW-DF2 against r²SCAN+rVV10": {"on_each_member's_sign": {"agree": 2, "disagree": 0}, "on_each_pair's_order": {"agree": 1, "disagree": 0}, "mean_difference": 0.09, "mean_absolute_difference_as_percent_of_the_mean_size": 35.3, "mean_absolute_difference_in_changes_between_members_as_percent_of_their_mean_size": 19.6}, "RPBE against r²SCAN+rVV10": {"on_each_member's_sign": {"agree": 1, "disagree": 1}, "on_each_pair's_order": {"agree": 1, "disagree": 0}, "mean_difference": 0.87, "mean_absolute_difference_as_percent_of_the_mean_size": 341.2, "mean_absolute_difference_in_changes_between_members_as_percent_of_their_mean_size": 47.1}}}]}